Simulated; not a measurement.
{"formula": "PbSe2", "space_group": "Pa-3", "property": "band gap under pressure", "method": {"name": "r²SCAN+rVV10, from cells of slightly less and more volume with the shape and atoms relaxed, at 0 K", "program": "dft", "known_error": "In our tests of r²SCAN on nine mostly stiff crystals without moments, the gap's dE/d ln V was on average 1.0 eV from the measured one and its dE/dP 7 meV per GPa, though a soft crystal's error per GPa can be many times that."}, "notes": ["The remaining notes are on the crystal's structure and ground state.", "The ground state's two gaps alone don't show whether spin–orbit coupling has inverted the bands.", "Without spin–orbit coupling, the gap in r²SCAN+rVV10 of a compound of Pb, Bi or Po can be far wider than the real one, as it is in PbTe and Bi₂Te₃.", "With spin–orbit coupling a gap in r²SCAN+rVV10 is usually too narrow, unless the bands are inverted, so it needn't be nearer the real one than the gap without."], "caution": "Some of these results are doubtful; see the notes after them.", "values": {"gap_slope_with_pressure_meV_per_GPa": -62.2, "gap_slope_with_log_volume_eV": 2.7, "least_direct_gap_slope_with_log_volume_eV": 1.91, "hydrostatic_bulk_modulus_GPa": 43.4}, "structure": {"cell": {"a": 7.179}, "sites": [["Pb", "4a", 0, 0, 0], ["Se", "8c", 0.4048, 0.4048, 0.4048]], "relaxed_in": "r²SCAN+rVV10", "starting_structure": "a calculated one from the Open Quantum Materials Database"}, "ground_state": {"method": "r²SCAN+rVV10", "program": "dft", "energy_above_hull_meV_per_atom": 67, "band_gap_eV": 0.54, "band_gap_with_spin_orbit_eV": 0.1, "magnetic_order": "none"}, "notes_on_the_results": {"notes": ["With 2% less and more volume (steps of 0.02 in ln V), and the shape and atoms relaxed, the pressure changes by +0.91 and −0.83 GPa, which is a bulk modulus of 43.4 GPa.", "The r²SCAN+rVV10 gap changes by −56 meV when squeezed and by +52 meV when stretched, so dE/d ln V is 2.70 eV and dE/dP is −62.2 meV per GPa.", "The least direct gap changes by −40 meV when squeezed and by +37 meV when stretched, so its dE/d ln V is 1.91 eV and its dE/dP is −44.1 meV per GPa.", "Spin–orbit coupling more than halves the gap in r²SCAN+rVV10, so these values, which leave it out, may be far off.", "The remaining notes are on the crystal's structure and ground state.", "Another structure of this formula, one from the Materials Project in space group I4/mcm, lies 37 meV per atom below the crystal."]}, "run_times": {"this_property": ["r²SCAN+rVV10 relaxation in a fixed cell, 3 runs (12 atoms, 108 k-points): from 10 s (1 step) to 10 s (3 steps) on 16 vCPUs (AMD EPYC), summing to 30 s.", "r²SCAN+rVV10 single point with band energies, 3 runs (12 atoms, 54 k-points, bands at 20 k-points): 12 s each on 4 vCPUs (AMD EPYC), summing to 36 s.", "Together these used 10 vCPU-minutes."]}}